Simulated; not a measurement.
{"formula": "Ru4PdAl5", "space_group": "P4/mmm", "property": "relaxed structure and formation energy", "method": {"name": "r²SCAN", "program": "dft", "known_error": "On alloys and other crystals with few anions or none in our tests, it missed measured formation enthalpies by 0.05 eV per atom and volumes by 1.5% on average. Its competing phases and elements may have used any of our builds. Put on one zero, their energies agreed within 0.13 meV per atom in nine of ten, but about one magnetic run in fifty ended in another state."}, "notes": ["A learned potential took the relaxation's first steps, and DFT finished it. No distortion of lower symmetry was looked for, except any that an order of spins or orbitals brings, so the crystal may be unstable against one.", "The hull is built from a list of measured and predicted phases of these elements, in the same method. Most of those were relaxed by a learned potential and then loosely by DFT, which in a few left the potential's cell as it was.", "In our tests the cohesive energies of 22 transition metals missed by 0.4 eV per atom on average, and a compound carries its elements' errors in proportion.", "The states at the Fermi level are averaged over about 0.1 eV.", "A label such as Ru1 counts that element's sites, in the structure's order.", "The formation energy is relative to hcp Ru, fcc Pd (ferromagnetic in r²SCAN, unlike the real metal; the moments lower that metal by about 10 meV per Pd atom) and fcc Al.", "Our list of phases has no other structure of this formula, so none was compared."], "values": {"formation_energy_eV_per_atom": -0.79, "energy_above_hull_meV_per_atom": 24, "cohesive_energy_eV_per_atom": 5.51, "band_gap_eV": 0.0, "states_at_fermi_level_per_eV_per_atom": 0.61, "unenhanced_sommerfeld_coefficient_mJ_per_K2_per_mol_of_atoms": 1.45, "density_g_per_cm3": 7.98, "volume_Å3_per_atom": 13.43, "magnetic_order": "none", "dimensions_of_bonding": 3, "is_polar": false, "nearest_neighbours_Å": {"Ru–Al": 2.52, "Pd–Al": 2.67}, "neighbours": {"Ru1": "8 Al (4 at 2.52 and 4 at 2.60 Å), 1 Pd at 2.98 Å and 5 Ru (1 at 2.98 and 4 at 3.00 Å)", "Ru2": "8 Al at 2.59 Å and 6 Ru (1 at 2.96, 1 at 2.98 and 4 at 3.00 Å)", "Pd": "8 Al at 2.67 Å, 2 Ru at 2.98 Å and 4 Pd at 3.00 Å", "Al1": "8 Ru at 2.59 Å and 6 Al (2 at 2.96 and 4 at 3.00 Å)", "Al2": "4 Ru at 2.52 Å, 4 Pd at 2.67 Å and 5 Al (1 at 2.86 and 4 at 3.00 Å)", "Al3": "8 Ru (4 at 2.59 and 4 at 2.60 Å) and 6 Al (1 at 2.86, 1 at 2.96 and 4 at 3.00 Å)"}, "lowest_mixture_of_other_formulas": [{"formula": "Ru2PdAl3", "space_group": "Cmmm", "share_of_atoms": 0.6, "formation_energy_eV_per_atom": -0.881, "structure_is_by_analogy": true}, {"formula": "RuAl", "space_group": "Pm-3m", "share_of_atoms": 0.4, "formation_energy_eV_per_atom": -0.712, "structure_is_from": "the Materials Project"}], "energy_above_that_mixture_meV_per_atom": 24}, "structure": {"cell": {"a": 3.003, "c": 14.886}, "sites": [["Ru", "2g", 0, 0, 0.2002], ["Ru", "2g", 0, 0, 0.4006], ["Pd", "1a", 0, 0, 0], ["Al", "1d", 0.5, 0.5, 0.5], ["Al", "2h", 0.5, 0.5, 0.109], ["Al", "2h", 0.5, 0.5, 0.3013]], "relaxed_in": "r²SCAN", "before_relaxation": {"source": "a calculated one from the Alexandria database", "space_group": "P4/mmm", "cell": {"a": 3.027, "c": 14.997}, "sites": [["Ru", "2g", 0, 0, 0.2], ["Ru", "2g", 0, 0, 0.4007], ["Pd", "1a", 0, 0, 0], ["Al", "1d", 0.5, 0.5, 0.5], ["Al", "2h", 0.5, 0.5, 0.109], ["Al", "2h", 0.5, 0.5, 0.3007]]}}, "notes_on_the_results": {"notes": ["No lower state came from starting with parallel or opposed spins."]}, "run_times": {"relaxation_and_ground_state": ["The learned potential PET-MAD, first guess at the structure, which DFT may not use (10 atoms): 21 s on 4 vCPUs (AMD EPYC).", "r²SCAN single point, 7 runs (10 atoms): from 11 s (64 k-points, spin-polarised) to 20 s (288 k-points, spin-polarised, light settings) on 4 vCPUs (AMD EPYC), summing to 95 s.", "r²SCAN single point, 4 runs (20 atoms, 144 k-points, spin-polarised, light settings): 8 to 18 s each on 16 vCPUs (AMD EPYC), summing to 47 s.", "r²SCAN relaxation (10 atoms, 288 k-points, 5 steps): 20 s on 4 vCPUs (AMD EPYC).", "r²SCAN relaxation (10 atoms, 676 k-points, 4 steps): 12 s on 16 vCPUs (AMD EPYC).", "r²SCAN single point with band energies (10 atoms, 324 k-points, bands at 169 k-points): 7 s on 16 vCPUs (AMD EPYC).", "Together these used 27 vCPU-minutes."]}}